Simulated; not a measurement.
{"formula": "Ag4MgF7", "space_group": "C2/m", "property": "magnetic ground state among collinear orders", "method": {"name": "r²SCAN", "program": "dft", "known_error": "On oxides and halides that come out as metals without a U in our tests, it told rightly whether a magnet has a net moment or is an antiferromagnet in 25 of 44, and gave moments to 32 of 38 that have no magnetic order. Its competing phases and elements may have used any of our builds. Put on one zero, their energies agreed within 0.13 meV per atom in nine of ten, but about one magnetic run in fifty ended in another state."}, "notes": ["The moments are spins alone, and a site's is that within a sphere whose radius is about 0.4 of its atom's shortest bond.", "A label such as Ag1 counts that element's sites, in the structure's order.", "Without a U, r²SCAN can turn an insulating oxide or halide with moments into a metal.", "r²SCAN can give a metal moments that are too large, or that the real one lacks, and can choose the wrong order."], "caution": "Some of these results are doubtful; see the notes after them.", "structure": {"cell": {"a": 15.988, "b": 3.761, "c": 5.452, "beta": 104.96}, "sites": [["Ag", "4i", 0.3119, 0, 0.8369], ["Ag", "4i", 0.4111, 0, 0.4024], ["Mg", "2a", 0, 0, 0], ["F", "2b", 0, 0.5, 0], ["F", "4i", 0.0692, 0, 0.3565], ["F", "4i", 0.1136, 0, -0.0967], ["F", "4i", 0.2627, 0, 0.2958]], "relaxed_in": "r²SCAN", "starting_structure": "a calculated one from the Alexandria database"}, "values": {"magnetic_order": "ferromagnetic", "kind_of_order_is_decided_in_this_method": false, "net_moment_μB_per_formula_unit": 0.99, "magnetisation_T": 0.073, "site_moments_μB": {"Ag1": 0.17, "Ag2": 0.15, "F3": 0.06, "F4": 0.08}, "spin_polarisation_at_fermi_level_percent": -77, "list_of_orders": [{"order": "parallel spins", "energy_meV_per_magnetic_atom": 0}, {"order": "spins opposed in all of the Ag1–Ag2 pairs at 3.17 Å, all of the Ag1–Ag1 pairs at 4.15 Å and all at 5.82 Å", "energy_meV_per_magnetic_atom": 0.2}, {"order": "spins opposed in none of the Ag1–Ag1 pairs at 4.15 Å and all at 5.82 Å (0.2 μB on only half of the Ag)", "energy_meV_per_magnetic_atom": 4.2}]}, "ground_state": {"method": "r²SCAN", "program": "dft", "energy_above_hull_meV_per_atom": 46}, "notes_on_the_results": {"notes": ["By their coarse meshes of k-points, the list's energies can be several meV off.", "The polarisation is averaged over about 0.1 eV, and is negative since it favours the minority spin.", "The crystal's relaxation moved far from the starting structure.", "The magnetic order is undecided, since the lowest states are too close to rank with confidence. One of them has opposed spins and no net moment, and the values are for another. The pairs that F bridges at over 140° are Ag–F–Ag at 4.86 Å (159°).", "This is the lowest state found from 32 collinear starts. The list's distances and energies, per Ag, are from rougher runs with fewer k-points, on the structure relaxed from parallel spins. With the full k-points, and relaxed only where that promised a gain, the best other state lies 0.1 meV per Ag higher. The list leaves out further states, from +4.4 up.", "The ground state's Fermi level lies about 0.4 eV below a gap of about 1.2 eV, with 1 hole between them for every 12 atoms. The majority spin has a gap of 1.62 eV, with the Fermi level within 0.05 eV of its lower edge."]}}